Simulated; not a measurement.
{"formula": "CuCrO2", "space_group": "C2/m", "property": "magnetocrystalline anisotropy and orbital moments", "method": {"name": "r²SCAN with spin–orbit coupling, in the projected form, by second variation", "program": "dft", "known_error": "On insulators with first-row d³ or high-spin d⁵ ions in our tests, it missed the measured anisotropy by up to 0.35 meV per magnetic atom. On eight of those in the DFT code, second variation missed by up to 0.13 meV, which was half of that crystal's measured value, and gave the wrong sign for one with a tiny anisotropy. r²SCAN has no unique form for spins that can tilt. On 60 random magnets with small cells, in the DFT code but with older PAW data and coarser k-meshes, the spin–orbit part in its multicollinear form, which we trust less, differed from the projected form's by a median of 21%, and had the other sign for 6. In the projected form, second variation came within 10% of self-consistent runs for 56 of the 58 of those that had both."}, "notes": ["These values belong to the calculated collinear order, which may well not be the real one, and another order would have others.", "In the calculated order, spins are opposed in all of the Cr–Cr pairs at 2.96 Å and in none at 2.99 Å. The real crystal's pattern can be another.", "Spin–orbit coupling is added to the collinear state by second variation. In r²SCAN the spin moments within atomic spheres are Cr ±2.41 μB. This calculation leaves out the U, so its moments and gap differ from the ground state's. Without spin–orbit coupling, and on a rough k-mesh, the gap is about 2.1 eV.", "The anisotropy is for 0 K, and includes the dipolar energy. We haven't tested the orbital moments against measurements.", "The remaining notes are on the crystal's structure and ground state.", "In our tests on oxides, the gap in r²SCAN with a U missed measured ones by 0.5 eV on average, and was about as often too wide as too narrow.", "r²SCAN+U can choose the wrong magnetic order, or give one to a crystal that really has none."], "caution": "Some of these results are doubtful; see the notes after them.", "values": {"anisotropy_constant_MJ_per_m3": 0.073, "anisotropy_energy_meV_per_magnetic_atom": 0.02, "easy_axis": "[0.39 0 1]", "hard_axis": "[1 0 −0.05]", "direction_is_clear_of_the_known_error": false, "orbital_moments_μB": {"spins along [0.39 0 1]": {"Cr": -0.022}, "spins along b": {"Cr": -0.022}}}, "structure": {"cell": {"a": 5.118, "b": 2.989, "c": 5.939, "beta": 106.38}, "sites": [["Cu", "2a", 0, 0, 0], ["Cr", "2d", 0, 0.5, 0.5], ["O", "4i", 0.1065, 0, 0.3223]], "relaxed_in": "r²SCAN+U (U = 1 eV on Cr)", "starting_structure": "a calculated one from the Open Quantum Materials Database"}, "ground_state": {"method": "r²SCAN+U", "program": "dft", "energy_above_hull_meV_per_atom": 0, "magnetic_order": "antiferromagnetic"}, "notes_on_the_results": {"notes": ["The easiest direction comes out as [0.39 0 1]. Spins along b cost 0.0199 meV per magnetic atom more, and along [1 0 −0.05], the hardest, 0.0878. The barrier between the first two is K = 0.073 MJ/m³. K is less than semilocal functionals usually miss by in an insulator, so which direction is easier isn't settled.", "In meV per magnetic atom, the energy along b less that along [0.39 0 1] is made of +0.040 from spin–orbit coupling in second variation and −0.020 from the dipolar fields between the atoms (without a sample's shape). Half the change in each element's spin–orbit energy is Cu −0.010, Cr +0.050, O −0.001. That splits what two elements cause together equally between them, and would add up to the first part if second order were exact.", "Orbital moments are means over a site's atoms, projected on orthogonalised (Löwdin) atomic orbitals, in second variation, and positive where parallel to the atom's spin.", "The dipolar part is summed over the spin density of the run without spin–orbit coupling. It leaves out each atom's field on itself, taking an atom to be all the points that lie nearest to it. With touching spheres as the atoms, it would be −0.014 meV per magnetic atom, in place of −0.020.", "In its projected form, r²SCAN sees the spin density only along the direction that is being tested, so a tilt of the spins away from that direction has no exchange field.", "The finest k-mesh has 960 points, with a smearing of 0.05 eV. The directions are compared by their free energies at that smearing. The PAW data and the cutoff, of 594 eV, are the defaults of the DFT code.", "The remaining notes are on the crystal's structure and ground state.", "The crystal's structure is within 0.1 Å of space group R-3m."]}, "run_times": {"this_property": ["r²SCAN single point (8 atoms, 120 k-points, spin-polarised): 9 s on 4 vCPUs (Intel Xeon).", "NumPy and SciPy, dipolar sum over the spin density: 3 s on 4 vCPUs (Intel Xeon).", "r²SCAN single point with force-theorem magnetic anisotropy, continued from the converged state (8 atoms, 120 k-points, 960-point k-mesh for the non-self-consistent bands, spin-polarised): 1.8 min on 4 vCPUs (Intel Xeon).", "Together these used 7.9 vCPU-minutes."]}}